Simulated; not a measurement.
{"formula": "C6H4Ag2AsNO6", "space_group": "P2_1", "property": "refractive index and optical absorption", "method": {"name": "r²SCAN+rVV10 by independent particles, moved to HSE06's gap, without excitons, local fields, phonons or spin–orbit coupling", "program": "dft", "known_error": "In our tests on 54 crystals with direct gaps over 1.2 eV, it missed the refractive index measured below the gap by 3% on average, while Abbe numbers were about a quarter too high, and absorption near the edge was often only half the measured."}, "notes": ["The onsets share the error of HSE06's gap. In our tests on 80 compounds of Cu or Ag, HSE06 missed the measured gap by 0.35 eV on average, and was usually too narrow.", "Coordinates of k are in the reciprocal axes of the conventional cell.", "The remaining notes are on the crystal's structure and ground state.", "r²SCAN+rVV10 puts Cu's and Ag's filled d levels too high, so such a compound's gap is typically 0.6 to 1.1 eV too narrow, and can close."], "caution": "Some of these results are doubtful; see the notes after them.", "structure": {"cell": {"a": 10.426, "b": 5.538, "c": 16.339, "beta": 92.66}, "sites": [["Ag", "2a", 0.1918, 0, 0.4064], ["Ag", "2a", 0.1476, 0.512, 0.5561], ["Ag", "2a", 0.345, 0.5803, 0.4386], ["Ag", "2a", 0.3061, 0.0969, 0.5772], ["C", "2a", 0.0279, 0.8893, 0.7307], ["C", "2a", 0.033, 0.6109, 0.8745], ["C", "2a", 0.0567, 0.2978, 0.1375], ["C", "2a", 0.0607, 0.4313, 0.2086], ["C", "2a", 0.1225, 0.5734, 0.813], ["C", "2a", 0.1209, 0.7146, 0.7422], ["C", "2a", 0.3802, 0.0403, 0.1275], ["C", "2a", 0.4011, 0.9844, 0.2104], ["C", "2a", 0.4345, 0.2495, 0.0932], ["C", "2a", 0.4704, 0.8444, 0.7729], ["C", "2a", 0.475, 0.1365, 0.26], ["C", "2a", 0.4898, 0.8984, 0.8548], ["As", "2a", -0.0015, 0.0363, 0.6257], ["As", "2a", 0.5066, 0.0511, 0.3727], ["O", "2a", -0.0079, 0.3406, 0.6347], ["O", "2a", 0.0273, 0.4779, 0.9416], ["O", "2a", 0.1441, 0.4272, 0.411], ["O", "2a", 0.1128, 0.9463, 0.5622], ["O", "2a", 0.2137, 0.2493, 0.8822], ["O", "2a", 0.2578, 0.6981, 0.1089], ["O", "2a", 0.2844, 0.3409, 0.7637], ["O", "2a", 0.2809, 0.9297, 0.0041], ["O", "2a", 0.3844, 0.1527, 0.4286], ["O", "2a", 0.3539, 0.6724, 0.592], ["O", "2a", 0.4168, 0.313, 0.0151], ["O", "2a", 0.5106, 0.7453, 0.3763], ["N", "2a", 0.2125, 0.3793, 0.8194], ["N", "2a", 0.3019, 0.879, 0.0778], ["H", "2a", 0.0948, 0.3535, 0.9381], ["H", "2a", 0.1338, 0.5693, 0.2175], ["H", "2a", 0.1235, 0.3332, 0.0902], ["H", "2a", 0.1916, 0.6789, 0.697], ["H", "2a", 0.3606, 0.8195, 0.2338], ["H", "2a", 0.3587, 0.1909, 0.9893], ["H", "2a", 0.4127, 0.9655, 0.7342], ["H", "2a", 0.4474, 0.0586, 0.88]], "relaxed_in": "r²SCAN+rVV10", "starting_structure": "a measured one from the Crystallography Open Database"}, "values": {"refractive_index_at_long_wavelengths": 1.92, "electronic_permittivity": 3.67, "refractive_index_at_589_nm": 2.01, "refractive_index_at_589_nm_by_polarisation": {"perpendicular to the bc plane": 1.94, "along b": 2.04, "along c": 2.06}, "birefringence_at_long_wavelengths": 0.113, "birefringence_at_589_nm": 0.117, "abbe_number": null, "onset_of_direct_absorption_at_1_per_μm_eV": 2.5, "onset_above_band_gap_eV": 0.46, "onset_of_direct_absorption_at_10_per_μm_eV": 3.65, "direct_absorption_at_589_nm_per_μm": 0.15, "efficiency_of_an_ideal_solar_cell_0.5_μm_thick_by_direct_absorption_percent": 10.5}, "ground_state": {"method": "r²SCAN+rVV10", "program": "dft", "energy_above_hull_meV_per_atom": 433, "magnetic_order": "none"}, "notes_on_the_results": {"notes": ["Every transition is moved up by 1.07 eV, which makes the least direct gap 2.03 eV, as in HSE06. That is also its band gap.", "The transition across r²SCAN+rVV10's least direct gap, at a point near k = (0, 0.48, 0.2), is forbidden or nearly so: its Kane energy 2|p|²/m is under 0.01 eV. The first transition at that point whose mean Kane energy is 1 eV or more lies 2.63 eV higher.", "Direct absorption that is under 1 per μm, but can still matter in a thick piece, begins at the least direct gap of 2.03 eV.", "Some polarisation reaches 1 per μm at 2.46 eV, and each has done so by 2.87 eV. But they don't all reach it at once until 3.03 eV.", "Up to 9 eV, the mean ε₂, smoothed by 0.1 eV, has peaks of 2.1 at 3.8 eV, 3.6 at 4.7 eV and 5.0 at 5.8 eV.", "Light of 589 nm lies above the direct gap, so the index there is the real part of a complex one, which we haven't tested and which can change fast with the wavelength. The mean index rises by 0.0619 from 656 to 486 nm, for an Abbe number of 16.4, which doesn't count, since the crystal absorbs at or near those wavelengths.", "Sunlight (AM1.5G) offers 13.9 mA/cm² above the band gap of 2.03 eV, of which a film 500 nm thick on a mirror, with no reflection at its front, absorbs 6.7. With only the radiative loss of a perfect absorber with that gap, a film's efficiency would be 10.5%. That is as uncertain as the absorption near the edge.", "The shift exceeds the gap that it corrects, so the strength of the absorption near the edge is uncertain. Local fields would lower the index and the absorption most for light polarised perpendicular to its layers. In our tests on four layered semiconductors, that index less the one within the layers was 0.2 to 0.6 too high, so a large birefringence may be half the real one, and a small one many times too small or of the wrong sign."]}, "run_times": {"this_property": ["HSE06 single point with band energies (80 atoms, 8 k-points, bands at 6 k-points): 2.8 min on 32 vCPUs (Intel Xeon).", "r²SCAN+rVV10 single point with independent-particle optics (80 atoms, 40 k-points, 20-point k-mesh for the optics, 457 bands, k·p interpolation between the k-points): 3.3 min on 16 vCPUs (Intel Xeon).", "r²SCAN+rVV10 single point with independent-particle optics (80 atoms, 40 k-points, 1 k-point for the optics, 98 empty bands): 84 s on 16 vCPUs (AMD EPYC).", "Together these used 2.8 vCPU-hours."]}}